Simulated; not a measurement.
{"formula": "Ca2FeWO6", "space_group": "P-1", "property": "effective masses", "method": {"name": "r²SCAN+U without spin–orbit coupling or phonons, as the bare bands' conductivity masses, averaged over each edge's carriers at 300 K", "program": "The DFT code and BoltzTraP2 26.3.1"}, "notes": ["A carrier's mass is the harmonic mean over directions.", "The distance to the next band is the least at one k-point, among the states within 0.1 eV of the edge.", "Spin–orbit coupling on its heavy atoms can change the masses markedly.", "The moments are held in their order, which a real crystal may have lost at 300 K. Another order, even of nearly the same energy, can halve or double a heavy mass.", "Values are capped at 50 mₑ. A heavier mass is only rough, and the interpolation's noise can make it far too light.", "These masses can depend strongly on the U, and with the same U two codes differed by a quarter in one of our tests. Real carriers in such a crystal may hop as small polarons, which are left out.", "The remaining notes are on the crystal's structure and ground state.", "In our tests on oxides, the gap in r²SCAN with a U missed measured ones by 0.5 eV on average, and was about as often too wide as too narrow.", "r²SCAN+U can choose the wrong magnetic order, or give one to a crystal that really has none."], "caution": "Some of these results are doubtful; see the notes after them.", "values": {"electron_mass_mₑ": 2.4, "electron_masses_by_direction_mₑ": {"along a": 0.85, "at 3° from c": 17, "at 2° from the normal to the ac plane": 29}, "electron_density_of_states_mass_mₑ": 5.4, "effective_density_of_conduction_states_at_300_K_per_cm3": 3.1e+20, "distance_to_the_next_conduction_band_of_its_spin_eV": 0.15, "hole_mass_mₑ": 8.2, "hole_masses_by_direction_mₑ": {"at 3° from [011]": 3.0, "at 3° from the normal to the bc plane": 45, "at 2° from [01−1]": "over 50"}, "hole_density_of_states_mass_mₑ": 12, "effective_density_of_valence_states_at_300_K_per_cm3": 1.1e+21, "distance_to_the_next_valence_band_of_its_spin_eV": 1.15}, "structure": {"cell": {"a": 5.491, "b": 5.453, "c": 5.533, "alpha": 119.15, "beta": 91.33, "gamma": 118.81}, "sites": [["Ca", "2i", 0.2521, 0.5001, 0.7314], ["Fe", "1a", 0, 0, 0], ["W", "1f", 0.5, 0, 0.5], ["O", "2i", 0.1971, 0.8873, 0.6701], ["O", "2i", 0.2727, 0.5373, 0.1648], ["O", "2i", 0.3178, 0.1176, 0.3125]], "relaxed_in": "r²SCAN+U (U = 2.5 eV on Fe and 3 eV on W)", "starting_structure": "a calculated one from the Alexandria database"}, "ground_state": {"method": "r²SCAN+U", "program": "dft", "energy_above_hull_meV_per_atom": 25, "magnetic_order": "antiferromagnetic"}, "notes_on_the_results": {"notes": ["Holes: 2.99 mₑ at 3° from [011], 45.3 at 3° from the normal to the bc plane and 130 at 2° from [01−1], with a harmonic mean of 8.23. Their density-of-states mass, with all bands and valleys, is 12.2 mₑ. At the edge's own wavevector, the next band of its spin lies 1.30 eV lower. Among the states within 0.1 eV of the edge, that vertical distance falls to about 1.15 eV.", "The magnetic cell is twice as large as the crystal's primitive cell. That folds the bands, so the next band can be the same one, brought from another wavevector.", "The remaining notes are on the crystal's structure and ground state.", "The crystal lies 25 meV per atom above another structure of this formula, one from the Materials Project in space group P2_1/c.", "The lowest calculated mixture of competing phases rests on the fitted energy of Fe, with which that metal's compounds are usually off by 0.1 eV for each of its atoms, and seldom by over 0.3. Alloys and other metal-rich compounds of Fe are left out in r²SCAN+U, and one of them might lower the mixture."], "on_the_method": {"known_error": "We have no test on magnets or on bands as narrow as its holes', whose masses depend strongly on the functional and the U, and whose real carriers often hop as small polarons."}}, "run_times": {"this_property": ["r²SCAN+U single point with band energies, 6 runs (20 atoms, 196 k-points, spin-polarised): from 28 s (bands at 1 k-point) to 69 s (bands at 320 k-points) on 16 vCPUs (AMD EPYC), summing to 5.2 min.", "BoltzTraP2, band interpolation and Boltzmann transport (20 atoms, 10 bands, 661 irreducible k-points): 11 s on 4 vCPUs (AMD EPYC).", "Together these used 83 vCPU-minutes."]}}